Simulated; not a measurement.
{"formula": "Ba3SiO5", "space_group": "I4/mcm", "property": "surface energy and band edges", "of": {"face": "(1 1 2)", "termination": "half a plane of Ba, with O at 0.27 Å beneath it as cut"}, "method": {"name": "r²SCAN on a slab, with HSE06 for the band edges that are marked so", "program": "dft", "known_error": "In our tests on ten faces, ionisation energies were on average 0.4 eV off in HSE06 and 0.8 in r²SCAN, and up to 1.1 and 1.7 too low (MgO), and seven faces' affinities 0.3 and 0.4 eV off on average, and up to 0.9 and 1.2; the surface energy is untested."}, "notes": ["The cut leaves half of one plane on each side, and a face that ends in a whole plane can have very different values.", "The cut breaks 30.4 Ba–O (2.67 to 3.04 Å) bonds per nm², for the two new faces together.", "The slab is bare and stoichiometric. A learned potential (PET-OMat) chose its cut and starting positions, from which r²SCAN relaxed it, with its middle held. A reconstruction may have been missed.", "The remaining notes are on the crystal's structure and ground state.", "The gap in r²SCAN is typically 20 to 30% too narrow, by our tests."], "structure": {"cell": {"a": 7.299, "c": 11.274}, "sites": [["Ba", "4a", 0, 0, 0.25], ["Ba", "8h", 0.1825, 0.6825, 0], ["Si", "4b", 0, 0.5, 0.25], ["O", "4c", 0, 0, 0], ["O", "16l", 0.1272, 0.6272, 0.3373]], "relaxed_in": "r²SCAN", "starting_structure": "a measured one from the Crystallography Open Database", "slab": {"atoms": 90, "thickness_A": 19.0, "surface_cell": {"a": 7.64, "b": 10.32, "gamma": 90.0}}}, "values": {"surface_energy_J_per_m2": 0.78, "ionisation_energy_eV": 2.45, "electron_affinity_eV": -1.56, "ionisation_energy_hse06_eV": 3.1, "electron_affinity_hse06_eV": -1.92, "tensile_surface_stress_averaged_over_directions_N_per_m": 0.0, "outer_atoms_move_out_from_slab_middle_A": {"Ba": {"least": -0.45, "greatest": -0.28}}}, "ground_state": {"method": "r²SCAN", "program": "dft", "energy_above_hull_meV_per_atom": 0, "magnetic_order": "none"}, "notes_on_the_results": {"notes": ["The slab's lowest empty level lies 1.9 eV below the crystal's conduction band. It isn't counted as a state of the face, since it is bound by under 0.7 eV, if at all, and so probably spreads into the vacuum."]}, "run_times": {"this_property": ["The learned potential PET-OMat, first guess at the structure, which DFT may not use (18 atoms): 8 s on 4 vCPUs (Intel Xeon).", "The learned potential PET-OMat, screening and relaxations of candidate slabs, 3 runs (at most 128 atoms): from 1.9 min (1 face) to 9.5 min (12 faces) on 16 vCPUs, summing to 14 min.", "r²SCAN relaxation in a fixed cell, 6 runs (6 k-points, cell with vacuum): from 91 s (54 atoms, 6 steps) to 10 min (90 atoms, 9 steps) on 16 vCPUs (AMD EPYC), summing to 31 min.", "r²SCAN single point, 9 runs: from 7 s (36 atoms, 24 k-points) to 71 s (108 atoms, 6 k-points, cell with vacuum) on 16 vCPUs, summing to 5.9 min.", "r²SCAN single point, 3 runs: from 14 s (18 atoms, 42 k-points) to 36 s (54 atoms, 4 k-points, cell with vacuum) on 4 vCPUs, summing to 72 s.", "r²SCAN single point with band energies, 3 runs (6 k-points, cell with vacuum): from 2.2 min (90 atoms, bands at 17 k-points) to 5.2 min (108 atoms, bands at 17 k-points) on 16 vCPUs (AMD EPYC), summing to 9.7 min.", "r²SCAN single point with band energies, 2 runs (18 atoms, bands at 1 k-point): 3 s (16 k-points) and 3 s (3×3×3 k-mesh) on 4 vCPUs (AMD EPYC).", "HSE06 single point with band energies (18 atoms, 16 k-points, bands at 1 k-point): 29 s on 16 vCPUs (Intel Xeon).", "HSE06 single point, 2 runs (54 atoms, 4 k-points, cell with vacuum): 11 min to 1.8 h each on 16 vCPUs.", "HSE06 single point (72 atoms, 2 k-points, cell with vacuum): 24 min on 32 vCPUs (Intel Xeon).", "Together these used 60 vCPU-hours.", "These runs were for 3 cuts of its faces together."]}}